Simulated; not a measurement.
{"formula": "WNi3Pt4", "space_group": "I4/mmm", "property": "altermagnetism and spin splitting", "method": {"name": "r²SCAN", "program": "dft", "known_error": "Its classing of a given order agreed with a second analysis for all 137 antiferromagnets in our tests, so it is as sure as the calculated order and structure."}, "notes": ["The values leave out spin–orbit coupling.", "The remaining notes are on the crystal's structure and ground state.", "r²SCAN can give a metal moments that are too large, or that the real one lacks, and can choose the wrong order."], "caution": "The crystal's structure or ground state is in some doubt; see the notes after the results.", "values": {"is_altermagnet": false, "largest_spin_moment_within_a_sphere_μB": 0.82}, "structure": {"cell": {"a": 3.842, "c": 14.803}, "sites": [["W", "2a", 0, 0, 0], ["Ni", "2b", 0, 0, 0.5], ["Ni", "4e", 0, 0, 0.2536], ["Pt", "8g", 0, 0.5, 0.1249]], "relaxed_in": "r²SCAN", "starting_structure": "a calculated one from the Alexandria database"}, "ground_state": {"method": "r²SCAN", "program": "dft", "energy_above_hull_meV_per_atom": 42, "magnetic_order": "antiferromagnetic", "kind_of_order_is_decided_in_this_method": false}, "notes_on_the_results": {"notes": ["In the calculated order, spins are parallel out to 6.08 Å, and opposed in all of the Ni2–Ni2 pairs at 7.30 Å and in all at 7.51 Å. An element's sites are numbered as they come in the structure. The real crystal's pattern can be another.", "It isn't an altermagnet, since a translation takes one spin's atoms to the other's, which makes the two spins' bands the same at every k-point. None of the orders that were searched is one.", "The remaining notes are on the crystal's structure and ground state.", "The magnetic order is undecided, since the lowest states are too close to rank with confidence."]}}